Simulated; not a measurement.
{"formula": "Ca5MnP4", "space_group": "Cm", "property": "lattice thermal conductivity", "of": {"temperature_K": 600}, "method": {"name": "the phonons' Boltzmann equation with three-phonon, four-phonon and isotope scattering but none by spins, and wave-like tunnelling between branches, on forces from r²SCAN", "program": "The DFT code, phono3py 4.13 and FourPhonon 1.3, with our own scripts for the force constants", "known_error": "In our tests near 300 K, some in PBEsol, crystals that were too anharmonic for this method or had imaginary modes came out at 0.3 to 4 times the measured value."}, "notes": ["The crystal is taken as perfectly ordered, and any mixing of its elements on one kind of site, as in a solid solution, would usually lower the conductivity, and greatly if their masses differ widely.", "An element's sites are numbered in the order in which the structure lists them.", "Wavevectors q are in the reciprocal axes of the conventional cell.", "The remaining notes are on the crystal's structure and ground state.", "r²SCAN can choose the wrong magnetic order, or give one to a crystal that really has none."], "caution": "Some of these results are doubtful; see the notes after them.", "structure": {"cell": {"a": 16.118, "b": 4.218, "c": 7.251, "beta": 92.06}, "sites": [["Ca", "2a", 0, 0, 0], ["Ca", "2a", 0.0786, 0, 0.4904], ["Ca", "2a", 0.2328, 0, 0.8477], ["Ca", "2a", 0.4344, 0, 0.6475], ["Ca", "2a", 0.8263, 0, 0.3218], ["Mn", "2a", 0.6303, 0, 0.1444], ["P", "2a", 0.2041, 0, 0.2357], ["P", "2a", 0.4816, 0, 0.2786], ["P", "2a", 0.5981, 0, 0.8017], ["P", "2a", 0.8468, 0, 0.7522]], "relaxed_in": "r²SCAN", "starting_structure": "a calculated one from the Open Quantum Materials Database"}, "values": {"conductivity_W_per_m_K": null}, "ground_state": {"method": "r²SCAN", "program": "dft", "energy_above_hull_meV_per_atom": 52, "magnetic_order": "antiferromagnetic"}, "notes_on_the_results": {"notes": ["The conductivity isn't settled, since at 600 K the calculated widths of its phonons are on average 9.8% of their frequencies, and we trust this perturbation theory only up to 8%. The fitted force constants give no imaginary phonon.", "The solution itself came to 0.90 W/(m K), as a mean over directions. That and the figures below may be far off, and count as no values. In our tests, crystals that were too anharmonic mostly came out at 0.4 to 0.9 times their measured conductivities, but CuI at 4 times. The force constants were fitted to the forces in 70 randomly displaced supercells, with Born charges found by perturbation theory with PBEsol+U, on the crystal as relaxed in that, with a U of 3.9 eV on Mn.", "By direction, the solution came to 0.81 W/(m K) along a, 1.06 along b and 0.83 along c.", "The forces are those of the antiferromagnetic state that was calculated, at 0 K. Its spins then have less symmetry than the crystal, so the fit averages the force constants over their domains, and misses the harmonic forces by 0.3%. Heat that the spins carry is left out, and so is their scattering of phonons. That scattering would lower the lattice's part, above all where the spins are disordered. In our test at 300 K, MnF₂, MnO and MnTe, and NiO and Fe₂O₃ with a U, came out at 0.7 to 1.4 times their measured conductivities, but Cr₂O₃ at 3.4 times.", "The heat capacity is 1.65 MJ/(m³ K). In displacements as large as classical thermal motion's, the cubic forces are 25% of the harmonic ones. The strongest bonds set that figure, which says little of a loosely held atom. Over all the modes, most of which carry little heat, the phonons' widths are on average 9.8% of their frequencies. Four-phonon collisions make 15% of the scattering of those that carry the heat.", "Half of the heat is carried by phonons below 45 cm⁻¹, and nine tenths below 195, in a spectrum that reaches 374. Half is carried by free paths of over 8.5 nm, in modes that hold 0.43% of the heat capacity. Half is carried by phonons that are faster than 3.1 km/s, and half by those that live longer than 2.6 ps. These medians follow whichever modes still carry the heat, so more scattering can raise them.", "By frequency, in steps of 25 cm⁻¹ from zero, the shares of the heat are 24, 34, 12, 5, 6, 3, 4, 3, 3 and 2%, with 4% above 250. By branch, counted from the lowest at each wavevector, the first 6 carry 23, 31, 19, 2, 2 and 3%, and the other 24 together 20%.", "These are the 8 modes with the largest shares of the heat on this mesh of 810 wavevectors, each with its number of equivalent wavevectors, its frequency, speed and lifetime, and their joint share: branch 1 at q = (0, 0, 1/9), ×2, 17 cm⁻¹, 3.6 km/s, 26 ps, 4.0%; branch 1 at q = (1/3, 0, 0), ×2, 23 cm⁻¹, 3.5 km/s, 15 ps, 3.5%; branch 2 at q = (0, 0, 1/9), ×2, 19 cm⁻¹, 3.7 km/s, 18 ps, 2.9%; branch 2 at q = (0, 1/15, 0), ×2, 19 cm⁻¹, 3.7 km/s, 16 ps, 2.8%; branch 3 at q = (0, 1/15, 0), ×2, 33 cm⁻¹, 6.1 km/s, 5.4 ps, 2.6%; branch 3 at q = (0, 1/15, 1/9), ×4, 44 cm⁻¹, 5.8 km/s, 3.1 ps, 2.5%; branch 3 at q = (0, 0, 1/9), ×2, 24 cm⁻¹, 4.6 km/s, 8.3 ps, 2.2%; branch 2 at q = (1/3, 1/15, 1/9), ×4, 34 cm⁻¹, 3.2 km/s, 8.9 ps, 2.1%. The modes nearest Γ also stand for the longer waves that the mesh misses, so their shares, and those of the lowest frequencies, depend on the mesh.", "It would be 11% higher without four-phonon scattering, the same with one isotope of each element, and the same by relaxation times, which treat every collision as resisting the flow. Tunnelling between modes gives 43% of it, or 0.38 W/(m K), which is left out of the shares of the heat above. Our own correction for the longest sound waves, which phono3py's mesh samples poorly, gives 9% of the conductivity. In grains of 100 nm, whose walls scatter every phonon, it is 0.82 W/(m K), or 91% as much. That includes 0.38 W/(m K) of tunnelling, which was calculated again with the walls' scattering added to the modes' widths. Of the heat in those grains, tunnelling aside, half is carried below 50 cm⁻¹ and nine tenths below 205, and the lowest three branches carry 68%. With tunnelling, the conductivity within such a grain is 0.74 W/(m K) along a, 0.98 along b and 0.74 along c. Tunnelling isn't calculated again for the mean values without four-phonon scattering and with one isotope of each element, but is held at 0.38 W/(m K).", "By the fitted force constants, the lowest optical mode at Γ is 78 cm⁻¹, with 81% of its kinetic energy on Ca (66% on Ca5) and 17% on P (15% on P4); and the lowest mode of the waves that double the cell, at q = (1, 0, 1/2), is 43 cm⁻¹, with 72% of its kinetic energy on Ca (34% on Ca5 and 12% on Ca3) and 21% on P. A mode can be low because its atoms are heavy, so these shares needn't show which atom is held most loosely.", "At 600 K its phonons are strongly damped. Heat then also shifts their frequencies, which is left out, and can change the value by a third or more.", "A separate calculation of its harmonic spectrum, by frozen waves, found no imaginary mode at its own wavevectors.", "The remaining notes are on the crystal's structure and ground state.", "Without a U, the gap in r²SCAN of a compound with moments on an open d shell can be several times too narrow."]}, "run_times": {"this_property": ["Drawing of randomly displaced supercells: 2 s on 4 vCPUs (AMD EPYC).", "r²SCAN single point, 74 runs (spin-polarised): from 14 s (60 atoms, 4 k-points) to 3.5 min (100 atoms, 12 k-points) on 16 vCPUs, summing to 76 min.", "PBEsol+U single point (20 atoms, 24 k-points, spin-polarised): 29 s on 4 vCPUs (Intel Xeon).", "PBEsol+U single point (20 atoms, 90 k-points, spin-polarised): 26 s on 16 vCPUs (Intel Xeon).", "PBEsol+U relaxation (20 atoms, 24 k-points, spin-polarised, 6 steps): 15 s on 16 vCPUs (Intel Xeon).", "PBEsol+U single point with band energies, 3 runs (20 atoms, 90 k-points, spin-polarised): from 44 s (bands at 30 k-points) to 2.4 min (bands at 107 k-points) on 16 vCPUs (Intel Xeon), summing to 4.2 min.", "PBEsol+U DFPT permittivity and Born charges with their ground state (20 atoms, 54 k-points, further k-points of its own for the field's response, spin-polarised): 3.9 min on 16 vCPUs (Intel Xeon).", "phono3py and FourPhonon, phonon Boltzmann transport with three-phonon scattering and randomly sampled four-phonon processes, after a fit of force constants to given forces (10 atoms, 810 three-phonon q-points): 4.3 min on 16 vCPUs (Intel Xeon).", "Together these used 24 vCPU-hours."]}}